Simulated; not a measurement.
{"formula": "AuInSe2", "space_group": "I-42m", "property": "surface energy and band edges", "of": {"face": "(1 0 5)", "termination": "Se, with Au at 0.50 Å and In at 1.00 Å beneath it as cut"}, "method": {"name": "r²SCAN+rVV10 on a slab, with HSE06 for the band edges that are marked so", "program": "dft", "known_error": "In our tests on ten faces, ionisation energies were on average 0.4 eV off in HSE06 and 0.8 in r²SCAN, and up to 1.1 and 1.7 too low (MgO), and seven faces' affinities 0.3 and 0.4 eV off on average, and up to 0.9 and 1.2; the surface energy is untested."}, "notes": ["The band edges are the crystal's own, and leave out the face's states in the gap.", "The cut isn't flat, but goes round some atoms.", "The cut breaks 2.2 In–Se (2.65 Å) bonds per nm², besides 2.2 Au–Au (2.85 Å) contacts, for the two new faces together.", "The slab is bare and stoichiometric. A learned potential (PET-OMat) chose its cut and starting positions, from which r²SCAN+rVV10 relaxed it, with its middle held. A reconstruction may have been missed.", "The remaining notes are on the crystal's structure and ground state.", "The gap in r²SCAN+rVV10 is typically 20 to 30% too narrow, by our tests.", "With spin–orbit coupling a gap in r²SCAN+rVV10 is usually too narrow, so it needn't be nearer the real one than the gap without."], "values": {"surface_energy_J_per_m2": 0.37, "ionisation_energy_eV": 5.95, "electron_affinity_eV": 4.15, "ionisation_energy_hse06_eV": 6.24, "electron_affinity_hse06_eV": 3.9, "gap_at_face_eV": 1.54, "filled_surface_states_above_valence_top_eV": 0.26, "tensile_surface_stress_averaged_over_directions_N_per_m": 0.1, "outer_atoms_move_out_from_slab_middle_A": {"Se": -0.07}}, "structure": {"cell": {"a": 5.805, "c": 13.158}, "sites": [["Au", "4e", 0, 0, 0.1083], ["In", "4d", 0, 0.5, 0.25], ["Se", "8i", 0.2061, 0.2061, 0.3745]], "relaxed_in": "r²SCAN+rVV10", "starting_structure": "a calculated one from the Open Quantum Materials Database", "slab": {"atoms": 64, "thickness_A": 19.2, "surface_cell": {"a": 5.81, "b": 16.2, "gamma": 100.3}}}, "ground_state": {"method": "r²SCAN+rVV10", "program": "dft", "energy_above_hull_meV_per_atom": 16, "magnetic_order": "none"}, "notes_on_the_results": {"notes": ["The values leave out spin–orbit coupling, which takes the crystal's gap from 1.80 to 1.68 eV, and can move both band edges."]}, "run_times": {"this_property": ["The learned potential PET-OMat, first guess at the structure, which DFT may not use (8 atoms): 6 s on 4 vCPUs (AMD EPYC).", "The learned potential PET-OMat, screening and relaxations of candidate slabs, 3 runs (at most 128 atoms): from 51 s (1 face) to 2.8 min (12 faces) on 16 vCPUs, summing to 4.6 min.", "r²SCAN+rVV10 relaxation in a fixed cell (16 atoms, 9 k-points, cell with vacuum, 4 steps): 33 s on 4 vCPUs (Intel Xeon).", "r²SCAN+rVV10 relaxation in a fixed cell, 5 runs (cell with vacuum): from 14 s (24 atoms, 9 k-points, 2 steps) to 41 s (64 atoms, 3 k-points, 5 steps) on 16 vCPUs, summing to 2.5 min.", "r²SCAN+rVV10 single point, 6 runs: from 11 s (8 atoms, 4×4×4 k-mesh) to 47 s (24 atoms, 16 k-points, cell with vacuum) on 4 vCPUs (Intel Xeon), summing to 2.7 min.", "r²SCAN+rVV10 single point, 6 runs (cell with vacuum): from 10 s (40 atoms, 3 k-points) to 40 s (64 atoms, 8 k-points) on 16 vCPUs, summing to 2.4 min.", "r²SCAN+rVV10 single point with band energies, 3 runs (cell with vacuum): from 11 s (24 atoms, 16 k-points, bands at 17 k-points) to 5.4 min (64 atoms, 8 k-points, bands at 22 k-points) on 16 vCPUs, summing to 7.3 min.", "r²SCAN+rVV10 single point with band energies, 2 runs (8 atoms, bands at 1 k-point): 9 s (32 k-points) and 12 s (75 k-points) on 4 vCPUs (Intel Xeon).", "HSE06 single point with band energies (8 atoms, 75 k-points, bands at 4 k-points): 15 s on 16 vCPUs (AMD EPYC).", "HSE06 single point, 3 runs (cell with vacuum): from 21 s (16 atoms, 9 k-points) to 79 s (24 atoms, 9 k-points) on 16 vCPUs, summing to 2.7 min.", "Together these used 5.5 vCPU-hours.", "These runs were for 3 cuts of its faces together."]}}